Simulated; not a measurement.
{"step": "(MeCp)* + O* → cyclo[C(CH2)CHCHCHCH]* + OH*", "abbreviations": {"MeCp": "methylcyclopentadienyl, C6H7"}, "face": "Ir(100)", "about": "Part of a network of reactions for the thermal atomic layer deposition of Ir on itself. The slab was cut from the crystal at rev-vdW-DF2's lattice (a = 3.859 Å), and is 7.7 Å thick, with its lowest 60% of atoms held. In rev-vdW-DF2 its surface energy is 22% above that of the lowest face that was tried, (111). In rev-vdW-DF2's tests of this slab with Cl, CO and an adatom, a finer k-mesh than the energies' moved an energy of adsorption by up to 0.009 eV (0.5%), a wider cell (where the site was the same) by 0.02 eV (0.9%), and more held layers by 0.06 eV (3.3%), where the percentages are of those energies' mean size. This face is as it was cut. A real clean Ir(100) takes on a denser, nearly hexagonal top layer, which many adsorbates undo, and which wasn't calculated.", "method": "Plane-wave PAW DFT in our DFT code. rev-vdW-DF2 made the structures and vibrations, from starts that learned potentials proposed, and r²SCAN+rVV10, optB88-vdW and RPBE are single points on those structures. optB88-vdW is close kin to rev-vdW-DF2, so their agreement shows little, and RPBE has no dispersion, so it binds large fragments too weakly. A star marks what is adsorbed. Each fragment is alone in its cell on a clean face, where a film that grows is crowded and rough. Energies are electronic, with no zero-point energy unless they say so. The slab is Ir80, with its lowest 48 atoms held, in a cell of 1.19 nm² by 25 Å, with a dipole correction. Its k-mesh is 2×2 shifted for structures and 3×3 shifted for energies, which are extrapolated from a Gaussian smearing of 0.2 eV. Each energy had a search for lower electronic states. rev-vdW-DF2's also tested for a magnet, and the other methods have spin only where it found one. Wavenumbers are with the slab held still, so by the reduced mass the stretch of a bond to one of its atoms is too low, by up to about half where that atom is much the lighter. Reactants and products are each at their lowest found, and apart, from runs that aren't among those timed here. Atoms count as bonded within 1.22 times the sum of their covalent radii plus 0.1 Å, and hollows of different stacking aren't told apart.", "search": "The learned potential PET-MAD began 18 scans and 40 guesses with the bonds half made, and refined the lowest, which it also tried at 24 other places. Another learned potential climbed from 32 copies of the lowest tops. DFT tried 1 of the lowest paths, and a lower one may exist. Moves between sites and conformers are taken to be faster than the step. One calculator jumped between all these structures, which is the likely cause of any warning on its trajectory's energy.", "known_errors": ["Against 15 barriers of small molecules on Ru, Rh, Ir and NiAl, derived from measurements (three are those of functionals that match molecular beams, one of them RPBE), the mean absolute error was 0.41 eV (46% of the mean size) in rev-vdW-DF2, 0.50 (55%) in r²SCAN+rVV10, 0.35 (39%) in optB88-vdW and 0.16 (18%) in RPBE. On average rev-vdW-DF2 put the 7 from the gas 0.56 eV (77%) too low, the 5 splittings on the surface 0.29 eV (31%) too low and the 3 recombinations 0.28 eV (22%) too high. In rev-vdW-DF2, 29 differences between them of over 0.2 eV (0.87 on average) were 58% off, and 86% had the right sign. So rev-vdW-DF2 missed our pass mark (0.2 eV and 25%, with differences under 50% off and 85% right in sign). RPBE met it. Trends between faces are barely tested. No measured case had a halogen, a precursor or a large ligand, or was on Mo or a silicide.", "A random 162 steps were searched again on PET-MAD alone, about three times as hard and from another seed. In rev-vdW-DF2 its top was over 0.1 eV lower (about 14% of a typical barrier) in 24, and that much higher in 11. Only 10 of the lower ones were converged saddles that lead to the products, and those were at most 0.5 eV lower.", "As a test of the program alone, VASP made r²SCAN+rVV10 single points on the same structures for 1099 steps of smaller fragments without spin. Its barriers differed from our DFT code's by a mean 0.004 eV (0.6% of their mean size), and by at most 0.03."], "outcome": "The top is a saddle that was converged on DFT's forces, with a negative curvature along its mode. DFT relaxations from its two sides gave the structures before and after it. Those could stop at 0.05 eV/Å, so either may be a shelf and no true minimum.", "top_above_the_reactants_eV": {"rev-vdW-DF2": 0.67, "r²SCAN+rVV10": 0.71, "optB88-vdW": 0.68, "RPBE": 0.72, "range": "0.05 eV, 7% of their mean size (0.04 eV without RPBE)"}, "reaction_energy_eV": {"rev-vdW-DF2": -0.47, "r²SCAN+rVV10": -0.59, "optB88-vdW": -0.43, "RPBE": -0.37, "range": "0.22 eV, 47% of their mean size (0.16 eV without RPBE)", "signs": "agree"}, "rates": {"about": "By transition-state theory, at kT/h over the highest in free energy of the top and the two sides, with no tunnelling, diffusion or count of equivalent paths. Where two fragments meet, a constant is per site, and is to be multiplied by both coverages. The adsorbate's atoms vibrate harmonically on a rigid slab, with imaginary modes and those under 50 cm⁻¹ raised to that, which understates the entropy of what is loosely bound.", "°C": [200, 300, 400], "forward": {"rev-vdW-DF2_zero_point_change_to_the_top_eV": -0.12, "rev-vdW-DF2_prefactor_over_the_top_at_300_°C_per_s": "1.0e+12", "log10_rate_constant_per_s": {"rev-vdW-DF2": [6.1, 7.1, 7.9], "r²SCAN+rVV10": [5.7, 6.8, 7.6], "optB88-vdW": [6.0, 7.0, 7.8], "RPBE": [5.6, 6.8, 7.5], "range": [0.5, 0.3, 0.4], "range_without_RPBE": [0.4, 0.3, 0.3]}}, "backward": {"rev-vdW-DF2_zero_point_change_to_the_top_eV": -0.14, "rev-vdW-DF2_prefactor_over_the_top_at_300_°C_per_s": "3.6e+12", "log10_rate_constant_per_s": {"rev-vdW-DF2": [1.8, 3.7, 5.0], "r²SCAN+rVV10": [0.2, 2.4, 3.9], "optB88-vdW": [2.2, 4.0, 5.3], "RPBE": [2.5, 4.3, 5.5], "range": [2.3, 1.9, 1.6], "range_without_RPBE": [2.0, 1.6, 1.4]}}}, "in_rev-vdW-DF2": {"apart": {"(MeCp)*": "C to 1 Ir (×5)", "O*": "O to 2 Ir", "cyclo[C(CH2)CHCHCHCH]*": "C to 1 Ir (×6)", "OH*": "O to 2 Ir"}, "along_the_path": {"before": {"eV_against_the_top_on_the_structures_mesh": -0.33, "parting_C1–H2_Å": 1.1, "forming_H2–O14_Å": 1.81, "bonded": "C to 1 Ir (×4); O to 2 Ir"}, "top": {"eV_against_the_top_on_the_structures_mesh": 0.0, "parting_C1–H2_Å": 1.35, "forming_H2–O14_Å": 1.2, "bonded": "C to 1 Ir (×4); O to 2 Ir"}, "after": {"eV_against_the_top_on_the_structures_mesh": -0.11, "parting_C1–H2_Å": 1.76, "forming_H2–O14_Å": 1.01, "bonded": "C to 1 Ir (×4); O to 2 Ir"}}, "at_the_top": {"bonds_to_the_slab_Å": {"C6–Ir(s)": [2.19], "C8–Ir(s)": [2.13], "C10–Ir(s)": [2.13], "C12–Ir(s)": [2.19], "O14–Ir(s)": [2.01, 2.01]}, "own_bonds_Å": {"C1–H2": 1.35, "C1–C5": 1.4, "C5–C6": 1.47, "C6–C8": 1.5, "C8–C10": 1.51, "C5–C12": 1.47, "C10–C12": 1.5, "H2–O14": 1.2}, "bader_charge_e": -0.71, "bader_charges_e": {"C1": -0.14, "C5": -0.02, "C6": -0.1, "C8": -0.1, "C10": -0.1, "C12": -0.1, "O14": -0.87}, "work_function_eV": {"clean": 5.81, "with_it": 4.86}, "d_band_centre_of_the_bonded_atoms_when_clean_eV": -2.02, "largest_move_of_a_slab_atom_Å": 0.12, "wavenumbers_cm-1": "1002i 113 140 156 219 326 341 374 391 447 475 594 614 631 652 676 734 843 869 882 892 917 926 942 984 990 1009 1146 1171 1195 1232 1240 1243 1283 1393 1513 2987 2998 3008 3044 3045 3096", "structure_Å": "C1 0.00 0.00 3.31; H2 0.00 0.94 2.34; H3 0.93 0.27 3.82; H4 -0.93 0.27 3.82; C5 0.00 -1.18 2.56; C6 1.18 -1.93 2.14; H7 2.14 -1.73 2.64; C8 0.76 -3.36 1.99; H9 1.25 -4.10 2.64; C10 -0.76 -3.36 1.99; H11 -1.25 -4.10 2.64; C12 -1.18 -1.93 2.14; H13 -2.14 -1.73 2.64; O14 0.00 1.76 1.47; Ir(s) 1.39 -1.21 0.08; Ir(s) 1.36 -3.91 0.02; Ir(s) -1.36 -3.91 0.02; Ir(s) -1.39 -1.21 0.08; Ir(s) -1.44 1.58 0.08; Ir(s) 1.44 1.58 0.08"}}, "run_times": ["a search for a fragment's poses with the learned potential PET-MAD (93 atoms): 516 s on 16 vCPUs (AMD EPYC).", "a search for a step's saddles with the learned potential PET-MAD (94 atoms): 1,828 s on 16 vCPUs (AMD EPYC).", "rev-vdW-DF2 search for a saddle and its ends in our DFT code, with the learned potential PET-MAD choosing the steps (94 atoms): 672 s on 16 vCPUs (Intel Xeon).", "rev-vdW-DF2 relaxation of a slab in our DFT code (80 atoms): 58 s on 16 vCPUs (Intel Xeon).", "rev-vdW-DF2 single point on a slab in our DFT code, with a search for lower electronic states, 3 runs (80 to 94 atoms): 29 to 641 s each on 16 vCPUs (AMD EPYC).", "r²SCAN+rVV10 single point on a slab in our DFT code, with a search for lower electronic states, 2 runs (80 to 94 atoms): 193 to 826 s each on 16 vCPUs (AMD EPYC, Intel Xeon).", "optB88-vdW single point on a slab in our DFT code, with a search for lower electronic states, 2 runs (80 to 94 atoms): 49 to 201 s each on 16 vCPUs (AMD EPYC, Intel Xeon).", "RPBE single point on a slab in our DFT code, with a search for lower electronic states, 2 runs (80 to 94 atoms): 56 to 151 s each on 16 vCPUs (AMD EPYC, Intel Xeon).", "searches for saddles and their ends with a learned potential, and not DFT (94 atoms): 15 s on one shared H100.", "rev-vdW-DF2 force constants of an adsorbate by finite differences in our DFT code, 3 runs (94 atoms): 545 to 1,011 s each on 16 vCPUs (AMD EPYC, Intel Xeon)."]}